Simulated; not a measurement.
{"formula": "Rb8ThMo6O24", "space_group": "C2/c", "property": "Bader charges", "method": {"name": "r²SCAN, with Bader's analysis of the density", "program": "our DFT code", "known_error": "In our tests on over 100 crystals, our DFT code's and VASP's mean charges of an element differed by 0.01 e in the median, and by about 0.3 e at most, in perchlorates, where our DFT code's match a calculation with all the electrons."}, "notes": ["Sites are numbered by element in the order of the structure's list, and are given only where an element's atoms differ by 0.05 e or more.", "A Bader charge is not an oxidation state: in a salt it's usually smaller, and in an alloy it also counts how the atoms share the space.", "Our own script averages the atoms' charges, and gives any maximum of the density on a bond between two like atoms of a non-metal or metalloid to those atoms.", "The values leave out spin–orbit coupling.", "The remaining notes are on the crystal's structure and ground state.", "In a wide-gap oxide of Ti, V, Nb, Ta, Mo or W, the gap in r²SCAN is typically 0 to 15% below the measured edge of absorption, by our tests."], "structure": {"cell": {"a": 10.732, "b": 18.042, "c": 15.07, "beta": 103.33}, "sites": [["Rb", "4e", 0, 0.0849, 0.25], ["Rb", "4e", 0, 0.4092, 0.25], ["Rb", "8f", 0.0773, 0.2472, 0.046], ["Rb", "8f", 0.1015, 0.4214, 0.5456], ["Rb", "8f", 0.1095, 0.0761, 0.5501], ["Th", "4e", 0, 0.7303, 0.25], ["Mo", "8f", 0.192, 0.4076, 0.8547], ["Mo", "8f", 0.2031, 0.0848, 0.8428], ["Mo", "8f", 0.2079, 0.249, 0.3499], ["O", "8f", 0.1203, 0.1739, 0.8299], ["O", "8f", 0.1186, 0.2443, 0.6363], ["O", "8f", 0.1237, 0.0217, 0.899], ["O", "8f", 0.1246, 0.3271, 0.8958], ["O", "8f", 0.1247, 0.4873, 0.8902], ["O", "8f", 0.1358, 0.3852, 0.7359], ["O", "8f", 0.1371, 0.2504, 0.2335], ["O", "8f", 0.1387, 0.4052, 0.094], ["O", "8f", 0.1414, 0.0928, 0.105], ["O", "8f", 0.1527, 0.3254, 0.4019], ["O", "8f", 0.1624, 0.1679, 0.3988], ["O", "8f", 0.2076, 0.0465, 0.7369]], "relaxed_in": "r²SCAN", "starting_structure": "a measured one from the Crystallography Open Database"}, "values": {"mean_charges_e": {"Rb": 0.89, "Th": 2.87, "Mo": 2.67, "O": -1.08}, "charges_of_unlike_sites_e": {"O1": -1.18, "O2": -1.19, "O3": -1.06, "O4": -1.12, "O5": -1.04, "O6": -1.12, "O7": -1.04, "O8": -1.06, "O9": -1.05, "O10": -1.06, "O11": -1.07, "O12": -1.05}, "mean_basin_volumes_Å3": {"Rb": 25.1, "Th": 17.4, "Mo": 11.2, "O": 17.7}}, "ground_state": {"method": "r²SCAN", "program": "our DFT code", "energy_above_hull_meV_per_atom": 0, "magnetic_order": "none"}, "run_times": {"this_property": ["Our DFT code, r²SCAN single point with Bader charges (78 atoms, 30 k-points): 1.8 min on 16 vCPUs (Intel Xeon)."]}}